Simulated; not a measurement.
{"formula": "Cu2MgGeSe4", "space_group": "I-42m", "property": "band gap under pressure", "method": {"name": "r²SCAN, from cells of slightly less and more volume with the shape and atoms relaxed, at 0 K", "program": "dft", "known_error": "In our tests of r²SCAN on nine mostly stiff crystals without moments, the gap's dE/d ln V was on average 1.0 eV from the measured one and its dE/dP 7 meV per GPa, though a soft crystal's error per GPa can be many times that."}, "notes": ["The remaining notes are on the crystal's structure and ground state.", "r²SCAN puts Cu's and Ag's filled d levels too high, so such a compound's gap is typically 0.6 to 1.1 eV too narrow, and can close."], "values": {"gap_slope_with_pressure_meV_per_GPa": 59.0, "gap_slope_with_log_volume_eV": -3.73, "least_direct_gap_slope_with_log_volume_eV": -3.73, "hydrostatic_bulk_modulus_GPa": 63.2}, "structure": {"cell": {"a": 5.72, "c": 11.06}, "sites": [["Cu", "4d", 0, 0.5, 0.25], ["Mg", "2a", 0, 0, 0], ["Ge", "2b", 0, 0, 0.5], ["Se", "8i", 0.2357, 0.2357, 0.3678]], "relaxed_in": "r²SCAN", "starting_structure": "a calculated one, made by putting other elements into a structure from the Materials Project or the Crystallography Open Database and relaxing it with the learned potential PET-OMat"}, "ground_state": {"method": "r²SCAN", "program": "dft", "energy_above_hull_meV_per_atom": 18, "band_gap_eV": 0.46, "magnetic_order": "none"}, "notes_on_the_results": {"notes": ["With 2% less and more volume (steps of 0.02 in ln V), and the shape and atoms relaxed, the pressure changes by +1.32 and −1.21 GPa, which is a bulk modulus of 63.2 GPa. Each 1% of volume changes a by 0.31% and c by 0.38%.", "The r²SCAN gap changes by +75 meV when squeezed and by −74 meV when stretched, so dE/d ln V is −3.73 eV and dE/dP is 59.0 meV per GPa.", "The gap stays direct, so the least direct gap has nearly the same slope."]}, "run_times": {"this_property": ["r²SCAN relaxation in a fixed cell, 5 runs (8 atoms, 200 k-points): from 20 s (1 step) to 35 s (3 steps) on 4 vCPUs (AMD EPYC), summing to 2.1 min.", "r²SCAN single point with band energies, 3 runs (8 atoms, 147 k-points, bands at 37 k-points): 17 s each on 4 vCPUs (AMD EPYC), summing to 51 s.", "Together these used 12 vCPU-minutes."]}}